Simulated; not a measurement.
{"formula": "Zr4C3As", "space_group": "P6_3/mmc", "property": "orbital make-up of the electronic states", "method": {"name": "r²SCAN, with Löwdin's projections of the states", "program": "our DFT code", "known_error": "In our tests on 61 crystals, our DFT code and VASP agreed within 0.05 eV on a centre and 1 point on a share nine times in ten, but another choice of orbitals often changes a share by 10 to 60% of itself, and typically moves a centre by 0.1 eV, or by 0.3 for an early metal's d and 0.7 for a metal's p."}, "notes": ["Our DFT code projects the states on free atoms' orbitals, made orthogonal by Löwdin's method, and our own script averages over energy, so counts and shares are approximate.", "A shell's centre is the mean energy of the middle 80% of its filled states, over all its element's atoms, and its marks are the means around their 10% and 90% points. Its count includes its share of the bonds, so a formally empty shell has one too.", "Energies are from the Fermi level, and states are counted down to −17 eV. A shell may have gaps between its marks, so its centre is a mean and needn't be a level. Weight in a distant band can pull a mark far out, and the centre too.", "Densities of states are of both spins, and are converged to about 5%, except beside narrow peaks and in dips. Those at the Fermi level are averaged over about 0.1 eV, so beside a steep edge they take in its tail.", "The rest of the states lies in shells that aren't named, such as most elements' outer s, or in no orbital, as between the atoms. Most metals' empty p shells aren't projected on, so their neighbours' counts and shares take in part of that weight."], "values": {"filled_shells": {"Zr 4d": {"electrons_per_atom": 2.8, "centre_eV": null, "lower_mark_eV": null, "upper_mark_eV": -1.2}, "C 2p": {"electrons_per_atom": 3.3, "centre_eV": -2.98, "lower_mark_eV": -4.5, "upper_mark_eV": -1.8}, "As 4s": {"electrons_per_atom": 1.5, "centre_eV": -11.09, "lower_mark_eV": -12.1, "upper_mark_eV": -8.6}, "As 4p": {"electrons_per_atom": 3.7, "centre_eV": -3.08, "lower_mark_eV": -5.0, "upper_mark_eV": -0.8}}, "states_at_the_fermi_level_per_eV_per_atom": 0.23, "mean_states_per_eV_per_atom_in_ranges_from_the_fermi_level": {"−1.5 to 0 eV": 0.21, "−0.3 to 0 eV": 0.25, "0 to 0.3 eV": 0.23, "0 to 1.5 eV": 0.29}, "shares_at_the_fermi_level_percent": {"Zr 4d": 71, "As 4p": 13, "C 2p": 13, "the rest": 3}, "states_at_the_fermi_level_per_eV_per_atom_of_its_element": {"Zr 4d": 0.33, "C 2p": 0.078, "As 4s": 0.008, "As 4p": 0.25}}, "structure": {"cell": {"a": 3.412, "c": 23.389}, "sites": [["Zr", "4e", 0, 0, 0.1676], ["Zr", "4f", "1/3", "2/3", 0.0557], ["C", "2a", 0, 0, 0], ["C", "4f", "1/3", "2/3", 0.6174], ["As", "2c", "1/3", "2/3", 0.25]], "relaxed_in": "r²SCAN", "starting_structure": "a calculated one from the Open Quantum Materials Database"}, "ground_state": {"method": "r²SCAN", "program": "our DFT code", "energy_above_hull_meV_per_atom": 2, "magnetic_order": "none"}, "notes_on_the_results": {"notes": ["Part of Zr 4d lies far down, among the s bands, which pull its lower mark down to −9.0 eV, and can pull its centre too, which comes out at −3.36 eV, so neither is given as a value.", "Within 1.5 eV of the Fermi level the density of states, per eV and atom and averaged over about 0.1 eV, is highest (0.59) at +0.90 eV. It stays above half of that from +0.68 to +1.13 eV. Within 1.5 eV of the Fermi level it is lowest (0.11) at −0.90 eV."]}, "run_times": {"this_property": ["Our DFT code, r²SCAN single point with density of states (16 atoms, 432 k-points, 1,452-point k-mesh for the density of states): 18 s on 16 vCPUs (AMD EPYC)."]}}